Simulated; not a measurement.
{"formula": "Ag3PS4", "space_group": "Pmn2_1", "property": "point defect", "of": {"defect": "interstitial H"}, "method": {"name": "r²SCAN supercell at one k-point, searched from several starting structures in PBEsol, corrected for its size, and set against HSE06's band edges", "program": "VASP 6.6.1, with our DFT code for the band edges and the permittivity, and pydefect 0.10.1 for the correction", "known_error": "Hydrogen's levels were 0.07 eV from measured ones on average in eight semiconductors; formation energies were 0.5 eV off for Schottky and Frenkel pairs, nearly all in halides, and a like calculation of neutral oxygen vacancies was 0.8 eV off."}, "notes": ["Charges from +1 to −1 were calculated, in a supercell of 48 atoms whose images lie 9.5 Å apart. There, at one mean-value k-point, away from Γ, VASP relaxed twelve defect structures with PBEsol, and then, with r²SCAN, the best at each charge that the defect held. A relaxation stops, often at its first step in the second functional, once it is predicted to gain under 4 meV more in the first or 8 meV in the second, and that gain is counted. One that runs out of steps may have up to 50 meV left. The size correction (after Kumagai and Oba) uses a static permittivity of 8.8 to 9.7 by axis.", "H₂ is taken as no richer than at 1000 K and 1 bar, and all else is at 0 K. Steam and hydrogen's other gaseous compounds are counted only as solids at 0 K, so in a crystal that hydrogen reduces easily the true formation energy is higher.", "Only its likeliest places were calculated, so a lower one may have been missed. Only the nearest neighbours are listed, so longer bonds may be left out.", "The remaining notes are on the crystal's structure and ground state.", "r²SCAN puts Cu's and Ag's filled d levels too high, so such a compound's gap is typically 0.6 to 1.1 eV too narrow, and can close."], "caution": "Some of these results are doubtful; see the notes after them.", "structure": {"cell": {"a": 7.64, "b": 6.902, "c": 6.518}, "sites": [["Ag", "2a", 0, 0.1469, 0], ["Ag", "4b", 0.2245, 0.3006, 0.4476], ["P", "2a", 0, 0.806, 0.4711], ["S", "2a", 0, 0.0776, 0.6022], ["S", "2a", 0, 0.8084, 0.157], ["S", "4b", 0.2202, 0.6577, 0.5694]], "relaxed_in": "r²SCAN", "starting_structure": "a measured one from the Crystallography Open Database"}, "values": {"host_band_gap_eV": 2.24, "stable_charges": [1, -1], "transition_levels": [{"charges": "+1/-1", "above_valence_band_eV": 1.4, "below_conduction_band_eV": 0.85}], "formation_energy_with_fermi_level_at_valence_band_top_eV": {"+1": 0.44, "0": 2.06, "-1": 3.23}, "formation_energy_with_fermi_level_in_mid_gap_eV": 1.56, "growth_for_these_energies": {"favours_the_defect": "most", "chemical_potentials_from_elements_at_0_K_eV": {"H": -0.71}, "in_equilibrium_with": ["H₂ gas at 1000 K and 1 bar"]}, "capture_of_a_carrier": {"charge_before": -1, "captures": "hole", "zero_phonon_line_eV": 1.18, "relaxation_energy_eV": 0.68, "mean_phonon_energy_meV": null, "huang_rhys_factor": null, "classical_barrier_to_nonradiative_capture_eV": null, "emission_peak_if_radiative_eV": 0.5, "emission_width_at_300_K_eV": 0.44}}, "ground_state": {"method": "r²SCAN", "program": "our DFT code", "energy_above_hull_meV_per_atom": 0, "magnetic_order": "none"}, "notes_on_the_results": {"notes": ["Aligned by the mean electrostatic potential, HSE06's valence-band top lies 0.50 eV below r²SCAN's, and its conduction-band bottom 0.24 eV above r²SCAN's, whose gap is 1.51 eV with the supercell's settings. Unless it is said below, a deep level stays put while those edges move, so its depth changes by that edge's shift.", "The level (+1/−1) takes more than one electron at once (negative U), and there the charge 0 lies 0.22 eV higher.", "At a charge of +1, it has 1 S at 1.37 Å, and one Ag atom has moved 1.1 Å away from it. At a charge of −1, it has 1 P at 1.43 Å.", "At a charge of −1 the defect can capture a hole from the valence-band top, which frees 1.18 eV. The atoms then rearrange, by 14.9 amu^½ Å in mass-weighted distance, and give 0.68 eV to phonons, so the emission peaks at 0.50 eV. Of that relaxation, 0.06 eV is the correction for the cell's size, mostly for the ions' polarisation beyond it. The motion and its forces are only those within the cell. An atom moves by 1.5 Å or more, so that distance is too long if a like site lies nearer. By the forces that set off that motion, the phonons' mean energy is 7 meV, and so the Huang–Rhys factor is 93. That makes the band 0.17 eV wide at half its height in the cold, and 0.44 eV at 300 K. The two states' parabolas cross 0.09 eV up, which is the classical barrier to capture without light. Any error in HSE06's gap passes into these energies. This capture is at the level (0/−1), 1.18 eV above the valence-band top and 1.06 eV below the conduction-band bottom. That isn't among the levels above, since the state at a charge of 0 misses being stable by 0.22 eV where it comes nearest. In that state, with one unpaired electron and 70% of the atoms' spin on two S and one P, it has 1 S at 1.37 Å, and one Ag atom has moved 0.9 Å away from it. One pair of parabolas doesn't describe so long a move, so the phonons' energy, the Huang–Rhys factor and the barrier can't be trusted. In our tests in GaN, this method's emission peaks were 0.15 to 0.9 eV too low.", "These further numbers aren't settled. At a charge of 0 the search for a trapped electron found one that is bound by 0.71 eV, but only 20% of it lies on its leading atom. The distortion that traps the electron costs 0.80 eV, so that its light would peak at 0.73 eV."]}, "run_times": {"this_property": ["Our DFT code, r²SCAN single point (16 atoms, 36 k-points): 15 s on 4 vCPUs (AMD EPYC).", "Our DFT code, HSE06 single point (16 atoms, 36 k-points): 75 s on 16 vCPUs (AMD EPYC).", "Our DFT code, r²SCAN single point with band energies (16 atoms, 54 k-points, bands at 4 k-points): 18 s on 4 vCPUs (AMD EPYC).", "Our DFT code, r²SCAN DFPT Γ-point phonons, permittivity and Born charges with their ground state (16 atoms, 48 k-points, further k-points of its own for the field's response): 1.9 min on 16 vCPUs (AMD EPYC).", "pydefect, finite-size charge corrections, 20 runs: 2 to 5 s each on 4 vCPUs (Intel Xeon), summing to 46 s.", "Its runs, timed or not, include those on the perfect crystal, and any on an element, but not those behind its hull of competing phases."]}}